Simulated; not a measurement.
{"formula": "C14H10N2OS", "space_group": "Pc", "property": "effective masses", "method": {"name": "r²SCAN+rVV10 without spin–orbit coupling or phonons, as the bare bands' conductivity masses, averaged over each edge's carriers at 300 K", "program": "The DFT code and BoltzTraP2 26.3.1", "known_error": "We have no test on crystals of molecules, whose masses depend strongly on the functional, and whose real carriers often hop as small polarons."}, "notes": ["A carrier's mass is the harmonic mean over directions.", "The distance to the next band is the least at one k-point, among the states within 0.1 eV of the edge.", "Values are capped at 50 mₑ. A heavier mass is only rough, and the interpolation's noise can make it far too light.", "Coordinates of k are in the reciprocal axes of the conventional cell.", "The remaining notes are on the crystal's structure and ground state.", "In a crystal of molecules, the gap in r²SCAN+rVV10 was typically 35 to 45% narrower than by G₀W₀ in our tests."], "caution": "Some of these results are doubtful; see the notes after them.", "structure": {"cell": {"a": 8.489, "b": 6.151, "c": 11.866, "beta": 114.44}, "sites": [["C", "2a", 0, -0.0038, 0], ["C", "2a", 0.0075, 0.0512, 0.8878], ["C", "2a", 0.2412, 0.4816, 0.7035], ["C", "2a", 0.2674, 0.4915, 0.5945], ["C", "2a", 0.3097, 0.3134, 0.7872], ["C", "2a", 0.3625, 0.3329, 0.5667], ["C", "2a", 0.4043, 0.1507, 0.7609], ["C", "2a", 0.4295, 0.1621, 0.6501], ["C", "2a", 0.5608, 0.1456, 0.2876], ["C", "2a", 0.7347, 0.4486, 0.304], ["C", "2a", 0.8237, 0.3097, 0.9869], ["C", "2a", 0.8261, 0.3649, 0.8713], ["C", "2a", 0.9099, 0.1237, 0.0494], ["C", "2a", 0.9199, 0.2327, 0.8239], ["H", "2a", 0.0652, 0.1488, 0.549], ["H", "2a", 0.0824, 0.0482, 0.3523], ["H", "2a", 0.1677, 0.3906, 0.2226], ["H", "2a", 0.2128, 0.3739, 0.0315], ["H", "2a", 0.2924, 0.304, 0.8725], ["H", "2a", 0.3832, 0.3393, 0.4825], ["H", "2a", 0.684, 0.4441, 0.4753], ["H", "2a", 0.7397, 0.4144, 0.2152], ["H", "2a", 0.9029, 0.0813, 0.1358], ["H", "2a", 0.9219, 0.2781, 0.7361], ["O", "2a", 0.7402, 0.4333, 0.0366], ["N", "2a", 0.4788, 0.0238, 0.3356], ["N", "2a", 0.6484, 0.326, 0.3479], ["S", "2a", 0.5492, 0.0591, 0.1412]], "relaxed_in": "r²SCAN+rVV10", "starting_structure": "a measured one from the Crystallography Open Database"}, "values": {"electron_mass_mₑ": 2.8, "electron_masses_by_direction_mₑ": {"along b": 1.4, "at 13° from the normal to the bc plane": 2.9, "at 13° from c": 42}, "electron_density_of_states_mass_mₑ": 5.1, "effective_density_of_conduction_states_at_300_K_per_cm3": 2.9e+20, "conduction_bottom_at": "near k = (0.36, 0, −0.61)", "distance_to_the_next_conduction_band_eV": 0.0, "hole_mass_mₑ": 1.5, "hole_masses_by_direction_mₑ": {"along b": 0.85, "at 17° from the normal to the bc plane": 1.3, "at 17° from c": "over 50"}, "hole_density_of_states_mass_mₑ": 3.0, "effective_density_of_valence_states_at_300_K_per_cm3": 1.3e+20, "valence_top_at": "Γ", "distance_to_the_next_valence_band_eV": 0.02}, "ground_state": {"method": "r²SCAN+rVV10", "program": "dft", "energy_above_hull_meV_per_atom": 222, "magnetic_order": "none"}, "notes_on_the_results": {"notes": ["Holes, whose edge lies at Γ: 0.85 mₑ along b, 1.30 at 17° from the normal to the bc plane and 95 at 17° from c, with a harmonic mean of 1.53. Their density-of-states mass, with all bands and valleys, is 3.03 mₑ. At the edge's own wavevector, the next band lies 0.26 eV lower. Among the states within 0.1 eV of the edge, that vertical distance falls to about 0.02 eV.", "HSE06 puts the conduction bottom at zone-boundary point k = (0.5, 0, 0), so the electrons' masses may differ from these."]}, "run_times": {"this_property": ["r²SCAN+rVV10 single point with band energies, 7 runs (56 atoms, 24 k-points): from 10 s (bands at 1 k-point) to 88 s (bands at 320 k-points) on 16 vCPUs (AMD EPYC), summing to 5.8 min.", "BoltzTraP2, band interpolation and Boltzmann transport (56 atoms, 5 bands, 573 irreducible k-points): 14 s on 4 vCPUs (AMD EPYC).", "Together these used 93 vCPU-minutes."]}}